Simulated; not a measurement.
{"formula": "Hf", "space_group": "P6_3/mmc", "property": "dilute substitutional solute", "of": {"solute": "Al"}, "method": {"name": "r²SCAN supercell, relaxed in a fixed cell and corrected for its strain", "program": "dft", "known_error": "In pure non-magnetic metals, plain r²SCAN missed 22 measured heats of solution by 0.13 eV on average and up to 0.5, 32 changes of volume by 0.6 Å³ and up to 3.8, with transition metals' the worst, and 18 bindings with a vacancy by 0.07 eV and up to 0.2, and all three heats at saturation were 0.3 to 0.7 eV too high."}, "notes": ["One atom of Al took the place of one of Hf in a supercell of 48 atoms that repeats every 10.1 Å, and the atoms were relaxed in the fixed cell.", "No site between the atoms was calculated. Each relaxation kept its starting symmetry, so a lower form with less would have been missed. Zero-point motion and the entropy of vibrations are left out.", "The values leave out spin–orbit coupling."], "caution": "The crystal's structure or ground state is in some doubt; see the notes after the results.", "values": {"replaces": "Hf", "heat_of_solution_from_its_element_eV": -0.66, "heat_of_solution_at_saturation_eV": 0.38, "change_of_volume_Å3_per_solute_atom": -7.4}, "structure": {"cell": {"a": 3.198, "c": 5.047}, "sites": [["Hf", "2c", "1/3", "2/3", 0.25]], "relaxed_in": "r²SCAN", "starting_structure": "a measured one from the Crystallography Open Database"}, "ground_state": {"method": "r²SCAN", "program": "dft", "energy_above_hull_meV_per_atom": 0, "magnetic_order": "none"}, "notes_on_the_results": {"notes": ["Its heat of solution is −0.66 eV, counted from fcc Al (space group Fm-3m), so dissolving it gives off heat. At saturation the heat is 0.38 eV, with a chemical potential, counted from the element at 0 K, of −1.04 eV for Al, in equilibrium with solid Hf₄Al₃ from the Materials Project. The higher that is, the less dissolves.", "Relaxing moves the nearest atoms: 12 Hf by 0.04 Å inwards on average. By the cell's stress and the host's bulk modulus, each atom of Al would shrink the crystal by 7.4 Å³, or 33% of a mean atom's volume. For the fixed cell's strain, 0.01 eV has been taken off its energy there. No moment was put on the solute.", "The remaining notes are on the crystal's structure and ground state.", "Learned potentials relaxed some other structures of this formula and put them higher, and DFT didn't calculate them, so one may still be lower."]}, "run_times": {"this_property": ["Choice of a supercell: 3 s on 16 vCPUs (Intel Xeon).", "r²SCAN single point, 3 runs (2 atoms, 3,888 k-points): 6 to 7 s each on 4 vCPUs (AMD EPYC), summing to 20 s.", "r²SCAN single point (48 atoms, 162 k-points): 2.8 min on 16 vCPUs (AMD EPYC).", "r²SCAN relaxation in a fixed cell, 2 runs (48 atoms, 3×3×3 k-mesh): 84 s (4 steps) and 1.7 min (5 steps) on 16 vCPUs (AMD EPYC).", "Together these used 97 vCPU-minutes.", "Its runs, timed or not, include those on the perfect crystal, but not any shared ones behind its elements' energies and its competing phases."]}}